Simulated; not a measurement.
{"film": "PtSi", "face": "PtSi(011)", "precursor": "Pt(acac)2", "co_reactants": ["SiH3Cl"], "abbreviations": {"Hacac": "acetylacetone (enol), C5H8O2", "acac": "acetylacetonate, C5H7O2"}, "about": "A calculated cycle of thermal atomic layer deposition (ALD), in growth on one face of the film itself, so it says nothing of nucleation on another material. Its values are calculated, and use a measurement only where they say so. The precursor and the process may never have been tried, and volatility wasn't calculated. * marks an adsorbed species, (g) a gas and (s) a solid. Formulas show which atoms are joined, and no multiple bonds.", "caveat": "In rev-vdW-DF2's tests of this slab with Cl, CO and an adatom, a finer k-mesh than the energies' moved an energy of adsorption by up to 0.02 eV (1.4%), and more held layers by 0.11 eV (9.7%), where the percentages are of those energies' mean size.", "series": ["Thermal ALD on PtSi(011) with SiH3Cl, in which the metal's precursor changes", "Thermal ALD on PtSi(011) from Pt(acac)2, in which the co-reactant changes", "Thermal ALD from Pt(acac)2 and SiH3Cl, in which the film or its face changes"], "conditions": "Pt(acac)2 at 10 Pa for 2 s, then SiH3Cl at 100 Pa for 10 s, each followed by 5 s in vacuum.", "method": {"slab": "The slab was cut from the crystal at rev-vdW-DF2's lattice (a = 5.657, b = 3.626, c = 5.967 Å), and is 8.2 Å thick, with its lowest 50% of atoms held and Si outermost. In rev-vdW-DF2 it had the lowest surface energy of 37 endings of 9 low-index faces that aren't polar, each in its smallest cell, at chemical potentials midway between those of the film's equilibria with its two neighbouring solids.", "dft": "Plane-wave PAW DFT in our DFT code. Each adsorbed fragment and each step was calculated alone on a slab about 11 to 14 Å wide. Learned potentials proposed poses and paths, and rev-vdW-DF2 gave the structures and the adsorbates' harmonic vibrations. r²SCAN+rVV10, optB88-vdW and RPBE are single points on those. optB88-vdW is close kin to rev-vdW-DF2, so their agreement shows little. RPBE has no dispersion, and can leave a molecule unbound on those structures, which acts as a false barrier to its landing, so its kinetics means little for bulky precursors.", "network": "The steps were listed by rule: the loss of each ligand, the scissions of small fragments, chosen transfers of H and of ligands, and the ways to volatile products. A step outside that list may be faster. A metal complex or silane that any of our cycles doses is taken only in the pose in which it lands, even where a step makes it on the face. Some have a form that is lower by 0.2 to about 2 eV, so such a step can be far too slow. A larger ligand breaks down only by the one or two routes that a rough search with the learned potential PET-MAD found easiest, and takes H in one order. That choice matters: for one Ru precursor, adding other cycles' carbon fragments cut the growth 7 to 600 times, and the precursor's own deposition thousands of times.", "rates": "Harmonic transition-state theory, on the adsorbates' own modes less a saddle's lowest, with those under 50 cm⁻¹ raised to that, and ideal gases with their full entropy. There's no tunnelling, and equivalent paths count once. Diffusion and a molecule's landing in its adsorbed state are assumed to have no barrier. An atom joins or leaves a solid, with no barrier, as a bare adatom. On a flat face a lone one usually lies well above the solid, so the last ligand may leave more easily at a real step or island. A metal atom can also do so with one of the face's O, as at a kink, and in a further run with one halogen. Either can give etching, which may or may not be real. Where DFT's layers of a compound film's own elements, or of Al or Zn, gather into islands, atoms also pass straight between those and the solids, which can speed etching as well as growth, though a step's values are a lone adatom's. Other atoms first have to leave theirs.", "simulation": "Our own mean-field rate equations, with 15 sites a nm² and nothing fitted to measurements, ran from the clean face for up to 100 cycles. Residues can go on building up for thousands, so even a growth that isn't marked as still changing may later fall, or stop. By-products never return, one with a metal, Si or B but no C or H leaves no faster than its vapour pressure in that functional allows (where it isn't also a reactant, and the calculated solids and 100 Pa of O2 can make it up; RPBE's is often many powers of ten above the others', and can give false etching), and the face keeps its structure. In a cycle, residues stay on top and block the face, and a solid that their chemical potentials favour is only noted. The precursor was also run by itself, on the steps that all its cycles on this face share, and once more with its metal's carbides, nitrides, oxides and phosphides free to grow and one atomic layer of the film within reach. Any carbon of its own can also become graphite, with no barrier, in a third such run, and in no other. In those three its own O, and its N except on a nitride, are crowded as its other fragments are. No other solid has a surface of its own, so the model can miss the growth of an oxide that ends a real window. The cycles ended sooner only where they repeated exactly, or were very slow to integrate. Any others are marked as still changing if their deposit varied by over 5% plus 0.005 atoms a nm² in the last 30, unless they swing. A swing's mean can depend on the time steps. The metal and each calculated compound of the film's two elements can grow, with no barrier to nucleation or to mixing, though a bare metal atom reaches a compound only through its pure solid, and one atomic layer of the earlier film can react in each cycle, or in the whole of a reactant's run by itself. Many windows rest on that depth. Pt2Si3 is left out, as it's unstable to PtSi and Si at 300 °C in all four functionals. Si or B that nothing takes up stays adsorbed, so its dose limits itself by assumption. Bare foreign adatoms that are under 1e-20 a site name no solid, unless the face also holds islands of them, or bare carbon chains. A gas whose solids weren't calculated is assumed to have another halide's vapour pressure: PtCl2 takes PtI2's. In rev-vdW-DF2 at 300 °C, 37 pairs of one metal's like chlorides, bromides and iodides, of which at least one was under 100 Pa, differed by a mean 0.8 powers of ten (6% of the free energy of vaporisation), and Mo's and Rh's fluorides by up to 4.", "crowding": "A fragment's binding weakens as in DFT's layers of it, or of one with the same two or more atoms other than H, and steeply beyond the densest, which a small cell can make too sharp for a large ligand. Any other, and NH3, is raised by the layer's spreading pressure times its van der Waals footprint, and if it's volatile by at most its binding. Any attraction in DFT's layers is left out, unless single atoms gather into islands. A gas with a calculated vapour pressure counts as volatile above 1e-4 Pa, a sharp switch that can itself start or stop the growth. Only this cycle's own layers lend their curves, so another cycle on this face may crowd the same fragment differently. A molecule that may lie on top of the layer takes almost no room, so one that evaporates slowly can pile up past a layer. A metal complex's saddle is raised as its reactants are, and any other by the mean of its two sides. There are no hydrogen bonds between unlike species, so NH3 and H2O are hindered too much. In 5678 of our rev-vdW-DF2 calculations of a fragment or a saddle in a layer of another, made after this rule was chosen, the mean rise was 0.52 eV, and 0.80 eV by this rule, whose mean error was 0.50 eV (77% of the rises' mean size). 40% of those layers were of O, CO, Cl or F, and 75% on pure metals. A full layer can jam, since a step's products need their whole size in it, which can give a false lack of growth. Growth can be very sensitive to those sizes: making one residue 7% smaller cut one cycle's a hundredfold, and giving fragments that differ only in H their own sizes, in place of one, moved some onsets by over 200 K, in several functionals alike. The model also assumes that H crowds only H, that bare metal atoms crowd only each other, that a co-reactant's own O, N, halogen, Si, B, Al or Zn species crowd only each other (but for O beside a halide or oxide precursor), and that all the rest crowd each other. In DFT's layers those groups do crowd each other. The assumption stands in for a real layer's defects and for reactions on top of it, so the groups' amounts can add up to more than a real face holds. One further run has a single group. Where a layer was calculated in two cells, and its lone fragment binds more strongly in the wider one than in the narrower, that gain is left out, as is any smaller repulsion."}, "checks_against_measurements": ["This model missed our pass mark against published processes (70% of each outcome right, and temperatures within 50 K, better than guessing their median and 75% in order). So did an earlier version, whose cases guided its changes. It ran at its own doses, on flat faces, and is fitted to no case, but wasn't built blind to any. Growth counted, self-limited or not, at any temperature that the paper tried, unless one foreign solid stayed favoured. The figures are rev-vdW-DF2's. Its new cases are too few for a pass. Of 6 processes that grew the metal, it grew it in 3, but all of those are just old cases with one more dose. In 6 that grew an oxide or a nitride, it grew no metal, but nothing else either. For 7 precursors, its temperatures of decomposition were a mean 219 K from the published ones (42% of the absolute temperature; +162 K with its sign), or 120 K (23%; +40 K) if their carbon can become graphite, against 85 K for guessing their median. Many of the published ones are only upper bounds, and one is disputed. On the old cases, which are no test of the changes, it grew the metal in 19 of the 24 that did (RPBE in 4, and rev-vdW-DF2 in 2 if every adsorbate crowds every other), and wrongly in 3 of the 11 that didn't. It was off by 78 K (16%; +58 K) in 18 lowest reported temperatures of growth, against 47 K for guessing, and by 267 K (50%; +255 K) in 8 of decomposition, or 126 K (24%; +37 K) with graphite, against 86 K. Temperatures outside 50 to 650 °C count as those ends, and without graphite 9 of the 15 precursors didn't decompose below 650 °C. Most of the processes that grew the metal burn the ligands of Ru, Rh or Ir, and none confirms the model's growth from a chloride, or of a silicide or an aluminide.", "Against the tabulated enthalpies of 26 whole reactions of 12 precursors (halides, carbonyls and RuO₄), for each molecule of precursor, the mean absolute error was 1.57 eV (47% of the mean size) in rev-vdW-DF2, 1.59 (47%) in r²SCAN+rVV10, 1.94 (57%) in optB88-vdW and 1.76 (52%) in RPBE. Every one was too far uphill in every method, so the methods' spread doesn't show this error. VASP repeated three of them in all but RPBE, and was a further 0.05 to 0.36 eV uphill (2% to 13% of the error). In rev-vdW-DF2, 93 differences between them of over 0.3 eV (5.1 on average) were 15% off, and 95% had the right sign. So rev-vdW-DF2 missed our pass mark (0.5 eV and 15%). For 3 that burn two precursors' ligands, the mean absolute error was 5.53 eV (8.9% of the mean size) in rev-vdW-DF2, 4.46 (7.1%) in r²SCAN+rVV10, 5.67 (9.1%) in optB88-vdW and 4.88 (7.8%) in RPBE. So rev-vdW-DF2 missed our pass mark (the same).", "Against 15 barriers of small molecules on Ru, Rh, Ir and NiAl, derived from measurements (three are those of functionals that match molecular beams, one of them RPBE), the mean absolute error was 0.41 eV (46% of the mean size) in rev-vdW-DF2, 0.50 (55%) in r²SCAN+rVV10, 0.35 (39%) in optB88-vdW and 0.16 (18%) in RPBE. On average rev-vdW-DF2 put the 7 from the gas 0.56 eV (77%) too low, the 5 splittings on the surface 0.29 eV (31%) too low and the 3 recombinations 0.28 eV (22%) too high. In rev-vdW-DF2, 29 differences between them of over 0.2 eV (0.87 on average) were 58% off, and 86% had the right sign. So rev-vdW-DF2 missed our pass mark (0.2 eV and 25%, with differences under 50% off and 85% right in sign). RPBE met it. Trends between faces are barely tested. No measured case had a halogen, a precursor or a large ligand, or was on Mo or a silicide.", "Against 9 binding energies of H, O and small molecules on Ru, Rh and Ir, derived from measurements, the mean absolute error was 0.33 eV (29% of the mean size) in rev-vdW-DF2, 0.49 (43%) in r²SCAN+rVV10, 0.33 (29%) in optB88-vdW and 0.29 (25%) in RPBE. In rev-vdW-DF2, all of them were too strong. RPBE's error is mostly that of NH₃ and two alkanes, which it binds too weakly or not at all. In rev-vdW-DF2, 7 differences between them of over 0.2 eV (0.61 on average) were 25% off, and 100% had the right sign. So rev-vdW-DF2 missed our pass mark (0.2 eV and 25%, with differences under 50% off and 85% right in sign). Trends between faces are barely tested. No measured case had a halogen, a precursor or a large ligand, or was on Mo or a compound."], "this_network": {"fragments": 83, "steps": {"with a saddle": 113, "with no saddle on their lowest proposed path": 4, "with an estimated top": 2, "dropped, since a fragment of theirs falls apart by itself": 2}, "layers": 17}, "how_steps_are_given": "Each functional's list is the reaction energy and the barrier (electronic, in eV), and log10 of the rate constant per second at 200, 300 and 400 °C. All are for the bare face, and count from reactants that lie apart, so crowding changes them. A rate is the constant times each reactant's coverage, and a landing's is for one site at its dose's pressure. The bonds and the prefactor are rev-vdW-DF2's, and the prefactor goes with the electronic barrier at 300 °C. The lists of fastest steps rank only scissions, chosen transfers and desorption, and not additions or most other reverse steps, which may be faster.", "cycle": {"simulation": "rev-vdW-DF2's at 400 °C", "outcome": "no growth of PtSi, with solid SiO2 favoured", "route": "A closed route for one unit of film, which doesn't run at any useful rate. It's pieced together from the commonest steps in any of that simulation's cycles, with a preference for taking up a co-reactant and for ordinary by-products.", "net": {"reaction": "Pt(acac)2(g) + 2 SiH3Cl(g) → PtSi(s) + 2 CH3C(O)CHCCH2(g) + SiCl2(g) + 2 H2(g) + 2 H2O(g)", "electronic energy, and free energy at 200, 300 and 400 °C with each gas at 1 bar, in eV": {"rev-vdW-DF2": [2.1, -1.87, -2.51], "r²SCAN+rVV10": [2.6, -0.72, -1.37, -2.01], "optB88-vdW": [2.35, -0.98, -1.62, -2.26], "RPBE": [1.75, -1.58, -2.23, -2.87]}, "by_other_methods": {"about": "Enthalpy at 298 K, partly from measurement. The gases and the solid's free atoms are in each method, in Gaussians, with rev-vdW-DF2's vibrations. The atoms condense by their elements' measured enthalpies of sublimation (CRC Handbook, 2000), and a compound forms from its elements in rev-vdW-DF2. It has no spin–orbit coupling, whose lowering of a heavy atom would put deposition further downhill. No rate or simulation uses it. Against the tabulated enthalpies of 12 reductions of gaseous halides and oxides by H₂, the mean absolute error was 0.46 eV (20% of the mean size) in ωB97M-V, 0.55 (23%) in ωB97M(2) and 0.35 (15%) in CCSD(T). So ωB97M-V missed our pass mark (0.5 eV and 15%). On the 26 reactions by which the slabs' methods were checked, the mean absolute error was 0.72 eV (21% of the mean size) in ωB97M-V, 0.85 (25%) in ωB97M(2) and 0.32 (9.4%) in CCSD(T). On the 3 that burn ligands, the mean absolute error was 1.68 eV (2.7% of the mean size) in ωB97M-V, 1.68 (2.7%) in ωB97M(2) and 0.32 (2.1%) in CCSD(T) (on the 1 that gave a value). No scored case had Rh or Ir.", "enthalpy_at_25_°C_eV": {"CCSD(T)": 1.54, "ωB97M-V": 1.42, "ωB97M(2)": 1.98}}}, "doses": [{"dose": "Pt(acac)2", "sum": "Pt(acac)2(g) + Si* → PtSi(s) + 2 CH3C(O)CHCCH2(g) + H2(g) + 2 O*", "steps": [{"step": "Pt(acac)2(g) → Pt(acac)2*", "rev-vdW-DF2": [-2.11, 0.0, 3.6, 3.6, 3.5], "r²SCAN+rVV10": [-2.62, 0.0, 3.6, 3.6, 3.5], "optB88-vdW": [-2.31, 0.0, 3.6, 3.6, 3.5], "RPBE": [-0.41, 0.0, 2.7, 2.1, 1.7]}, {"step": "Pt(acac)2* → Pt(acac)* + acac*", "note": "Its top is the highest of several saddles.", "rev-vdW-DF2": [-3.31, 0.2, 9.6, 9.9, 10.1], "r²SCAN+rVV10": [-3.7, 0.18, 9.8, 10.1, 10.3], "optB88-vdW": [-3.17, 0.3, 8.6, 9.1, 9.4], "RPBE": [-2.72, 0.82, 3.0, 4.5, 5.5], "bonds_at_the_saddle": "Pt–O 2.01 Å", "log10_prefactor": 11.7}, {"step": "Pt(acac)* → Pt* + acac*", "rev-vdW-DF2": [0.43, 0.53, 7.5, 8.5, 9.2], "r²SCAN+rVV10": [0.45, 0.6, 6.8, 7.9, 8.7], "optB88-vdW": [0.39, 0.48, 8.0, 8.9, 9.6], "RPBE": [0.25, 0.52, 7.6, 8.6, 9.3], "bonds_at_the_saddle": "Pt–C 2.99 Å", "log10_prefactor": 13.2}, {"step": "acac* → CH3C(O)CHC(CH2)O* + H*", "times": "2", "rev-vdW-DF2": [-0.62, 0.39, 8.8, 9.3, 9.7], "r²SCAN+rVV10": [-0.81, 0.37, 9.1, 9.5, 9.9], "optB88-vdW": [-0.57, 0.42, 8.5, 9.1, 9.5], "RPBE": [-0.26, 0.7, 5.5, 6.6, 7.4], "bonds_at_the_saddle": "C–H 1.44 Å", "log10_prefactor": 12.8}, {"step": "CH3C(O)CHC(CH2)O* → CH3C(O)CHCCH2* + O*", "times": "2", "rev-vdW-DF2": [0.16, 1.34, -0.2, 2.3, 4.0], "r²SCAN+rVV10": [0.13, 1.38, -0.6, 2.0, 3.7], "optB88-vdW": [0.03, 1.33, 0.0, 2.5, 4.2], "RPBE": [-0.22, 1.09, 2.5, 4.5, 5.9], "bonds_at_the_saddle": "C–O 2.31 Å", "log10_prefactor": 14.1}, {"step": "CH3C(O)CHCCH2* → CH3C(O)CHCCH2(g)", "times": "2", "rev-vdW-DF2": [3.31, 3.31, -14.2, -8.3, -4.1], "r²SCAN+rVV10": [3.77, 3.77, -19.2, -12.4, -7.6], "optB88-vdW": [3.33, 3.33, -14.5, -8.5, -4.3], "RPBE": [2.27, 2.27, -3.2, 0.8, 3.6], "log10_prefactor": 20.8}, {"step": "2 H* → H2*", "rev-vdW-DF2": [1.66, -3.5, -0.6, 1.4], "r²SCAN+rVV10": [1.59, 1.9, -6.1, -2.7, -0.3], "optB88-vdW": [1.2, 1.7, -4.0, -1.0, 1.1], "RPBE": [1.2, 1.7, -3.9, -0.9, 1.2], "bonds_at_the_saddle": "H–H 0.98 Å", "log10_prefactor": 14.0}, {"step": "H2* → H2(g)", "rev-vdW-DF2": [0.05, 0.05, 11.8, 11.7, 11.6], "r²SCAN+rVV10": [0.05, 0.05, 11.8, 11.8, 11.7], "optB88-vdW": [0.07, 0.07, 11.6, 11.5, 11.5], "RPBE": [-0.01, 0.0, 12.4, 12.3, 12.1], "log10_prefactor": 12.2}, {"step": "Pt* → Pt(s)", "reaction_energy_eV": {"rev-vdW-DF2": -0.51, "r²SCAN+rVV10": -0.51, "optB88-vdW": -0.49, "RPBE": -0.42}}, {"step": "Pt(s) + Si* → PtSi(s)", "reaction_energy_eV": {"rev-vdW-DF2": -1.54, "r²SCAN+rVV10": -1.6, "optB88-vdW": -1.52, "RPBE": -1.53}}]}, {"dose": "SiH3Cl", "sum": "2 SiH3Cl(g) + 2 O* → SiCl2(g) + H2(g) + 2 H2O(g) + Si*", "steps": [{"step": "SiH3Cl(g) → SiH3Cl*", "times": "2", "rev-vdW-DF2": [-0.32, 0.0, 5.0, 5.0, 4.9], "r²SCAN+rVV10": [-0.35, 0.0, 5.0, 5.0, 4.9], "optB88-vdW": [-0.4, 0.0, 5.0, 5.0, 4.9], "RPBE": [0.19, 0.19, 0.5, 1.1, 1.6]}, {"step": "SiH3Cl* → SiH2Cl* + H*", "times": "2", "rev-vdW-DF2": [-1.31, 0.33, 8.6, 9.1, 9.5], "r²SCAN+rVV10": [-1.59, 0.29, 9.1, 9.5, 9.8], "optB88-vdW": [-1.24, 0.4, 7.9, 8.5, 8.9], "RPBE": [-1.35, 0.37, 8.2, 8.8, 9.2], "bonds_at_the_saddle": "Si–H 1.63 Å", "log10_prefactor": 12.0}, {"step": "SiH2Cl* → SiHCl* + H*", "times": "2", "rev-vdW-DF2": [-0.33, 0.5, 7.1, 8.0, 8.6], "r²SCAN+rVV10": [-0.35, 0.54, 6.7, 7.6, 8.3], "optB88-vdW": [-0.27, 0.58, 6.3, 7.3, 8.0], "RPBE": [-0.17, 0.69, 5.1, 6.3, 7.2], "bonds_at_the_saddle": "Si–H 2.02 Å", "log10_prefactor": 12.4}, {"step": "SiHCl* → SiCl* + H*", "times": "2", "rev-vdW-DF2": [-0.47, 0.46, 8.9, 9.7, 10.3], "r²SCAN+rVV10": [-0.59, 0.41, 9.5, 10.2, 10.7], "optB88-vdW": [-0.42, 0.52, 8.3, 9.2, 9.8], "RPBE": [-0.47, 0.47, 8.9, 9.7, 10.2], "bonds_at_the_saddle": "Si–H 1.96 Å", "log10_prefactor": 13.8}, {"step": "SiCl* → Cl* + Si*", "rev-vdW-DF2": [-0.25, 0.35, 8.9, 9.5, 10.0], "r²SCAN+rVV10": [-0.47, 0.43, 8.0, 8.8, 9.3], "optB88-vdW": [-0.22, 0.36, 8.8, 9.4, 9.9], "RPBE": [-0.34, 0.45, 7.8, 8.6, 9.2], "bonds_at_the_saddle": "Si–Cl 2.35 Å", "log10_prefactor": 12.6}, {"step": "SiCl* + Cl* → SiCl2*", "rev-vdW-DF2": [0.47, 0.84, 3.8, 5.4, 6.5], "r²SCAN+rVV10": [0.6, 0.95, 2.7, 4.4, 5.6], "optB88-vdW": [0.43, 0.85, 3.8, 5.3, 6.4], "RPBE": [0.52, 0.99, 2.2, 4.0, 5.3], "bonds_at_the_saddle": "Si–Cl 3.04 Å", "log10_prefactor": 12.8}, {"step": "SiCl2* → SiCl2(g)", "rev-vdW-DF2": [2.11, 2.11, -4.5, -0.8, 1.8], "r²SCAN+rVV10": [2.44, 2.44, -7.9, -3.6, -0.6], "optB88-vdW": [2.11, 2.11, -4.5, -0.8, 1.8], "RPBE": [1.39, 1.39, 3.2, 5.6, 7.2], "log10_prefactor": 17.8}, {"step": "2 H* → H2*", "values": "as above"}, {"step": "H2* → H2(g)", "values": "as above"}, {"step": "H* + O* → OH*", "times": "2", "rev-vdW-DF2": [-0.42, 1.13, 1.7, 3.7, 5.2], "r²SCAN+rVV10": [-0.37, 1.33, -0.3, 2.0, 3.7], "optB88-vdW": [-0.32, 1.24, 0.6, 2.8, 4.4], "RPBE": [-0.47, 1.14, 1.7, 3.7, 5.1], "bonds_at_the_saddle": "O–H 1.67 Å", "log10_prefactor": 13.7}, {"step": "OH* + H* → H2O*", "times": "2", "rev-vdW-DF2": [1.58, 1.87, -7.1, -3.7, -1.3], "r²SCAN+rVV10": [1.81, 2.12, -9.7, -5.8, -3.1], "optB88-vdW": [1.65, 1.97, -8.1, -4.5, -2.0], "RPBE": [1.65, 2.0, -8.4, -4.8, -2.2], "bonds_at_the_saddle": "O–H 1.25 Å", "log10_prefactor": 12.8}, {"step": "H2O* → H2O(g)", "times": "2", "rev-vdW-DF2": [0.53, 0.53, 10.4, 11.2, 11.7], "r²SCAN+rVV10": [0.71, 0.71, 8.5, 9.7, 10.4], "optB88-vdW": [0.5, 0.5, 10.7, 11.5, 12.0], "RPBE": [0.16, 0.16, 13.0, 13.1, 13.1], "log10_prefactor": 15.9}]}]}, "competing_reactions": {"fastest_steps_of_each_reactant_and_ligand": {"Pt(acac)2*": [{"step": "Pt(acac)2* → Pt(acac)* + acac*", "values": "as above"}, {"step": "Pt(acac)2* → Pt(CH3C(O)CHC(CH2)O)(acac)* + H*", "rev-vdW-DF2": [-2.68, 0.94, 2.6, 4.0, 5.0], "r²SCAN+rVV10": [-3.15, 0.92, 2.8, 4.2, 5.2], "optB88-vdW": [-2.63, 1.07, 1.3, 2.9, 4.1], "RPBE": [-2.43, 1.63, -4.7, -2.0, -0.1], "bonds_at_the_saddle": "C–H 1.59 Å", "log10_prefactor": 12.3}, {"step": "Pt(acac)2* + H* → Pt(acac)* + Hacac*", "note": "Its top is the highest of several saddles.", "rev-vdW-DF2": [-2.72, -1.0, 1.2, 2.7], "r²SCAN+rVV10": [-2.95, 1.38, -2.6, -0.2, 1.6], "optB88-vdW": [-2.54, 1.33, -2.1, 0.3, 1.9], "RPBE": [-2.01, 1.97, -8.9, -5.3, -2.8], "bonds_at_the_saddle": "Pt–O 2.03 Å, O–H 2.60 Å", "log10_prefactor": 12.0}, {"step": "Pt(acac)2* → Pt(acac)2(g)", "rev-vdW-DF2": [2.11, 2.11, -4.2, -0.4, 2.3], "r²SCAN+rVV10": [2.62, 2.62, -9.6, -4.8, -1.5], "optB88-vdW": [2.31, 2.31, -6.3, -2.1, 0.8], "RPBE": [0.41, 0.41, 13.0, 13.1, 13.1], "log10_prefactor": 18.2}], "SiH3Cl*": [{"step": "SiH3Cl* → SiH3Cl(g)", "rev-vdW-DF2": [0.32, 0.32, 12.1, 12.5, 12.7], "r²SCAN+rVV10": [0.35, 0.35, 11.8, 12.2, 12.5], "optB88-vdW": [0.4, 0.4, 11.2, 11.8, 12.1], "RPBE": [-0.19, 0.0, 13.0, 13.1, 13.1], "log10_prefactor": 15.3}, {"step": "SiH3Cl* → SiH2Cl* + H*", "values": "as above"}, {"step": "SiH3Cl* → SiH3* + Cl*", "rev-vdW-DF2": [-1.37, 0.43, 7.3, 8.1, 8.6], "r²SCAN+rVV10": [-1.64, 0.42, 7.5, 8.2, 8.7], "optB88-vdW": [-1.31, 0.51, 6.5, 7.4, 8.0], "RPBE": [-1.38, 0.7, 4.5, 5.7, 6.6], "bonds_at_the_saddle": "Si–Cl 2.40 Å", "log10_prefactor": 11.9}], "acac*": [{"step": "acac* → CH3C(O)CHC(CH2)O* + H*", "values": "as above"}]}, "the_precursor_alone": {"about": "One dose and purge of the precursor on the clean face at 400 °C, in rev-vdW-DF2's simulation.", "gases_given_off_less_taken_up_per_nm2": {"H2(g)": 3.3, "Pt(acac)2(g)": -1.7, "CH3C(O)CHCCH2(g)": 1.4, "CH2CCHCCH(g)": 0.72, "CH2CHCHCCH2(g)": 0.052, "H2O(g)": 0.0069}, "left_on_each_nm2": {"O*": 3.7, "CH2C(O)CHC(CH2)O*": 0.83, "CHCCHCCH*": 0.4, "H*": 0.21, "OH*": 0.21, "CH2CCHCCH*": 0.079}, "one_of_its_routes": "5 PtSi(s) + Pt(acac)2(g) → Pt6Si5(s) + 2 CH3C(O)CHCCH2(g) + H2(g) + 2 O*", "steps": [{"step": "Pt(acac)2(g) → Pt(acac)2*", "values": "as above"}, {"step": "Pt(acac)2* → Pt(acac)* + acac*", "values": "as above"}, {"step": "Pt(acac)* → Pt* + acac*", "values": "as above"}, {"step": "acac* → CH3C(O)CHC(CH2)O* + H*", "times": "2", "values": "as above"}, {"step": "CH3C(O)CHC(CH2)O* → CH3C(O)CHCCH2* + O*", "times": "2", "values": "as above"}, {"step": "CH3C(O)CHCCH2* → CH3C(O)CHCCH2(g)", "times": "2", "values": "as above"}, {"step": "2 H* → H2*", "values": "as above"}, {"step": "H2* → H2(g)", "values": "as above"}, {"step": "Pt* → Pt(s)", "values": "as above"}, {"step": "6 PtSi(s) → Pt6Si5(s) + Si*", "reaction_energy_eV": {"rev-vdW-DF2": 0.8, "r²SCAN+rVV10": 0.7, "optB88-vdW": 0.73, "RPBE": 0.7}}, {"step": "Pt(s) + Si* → PtSi(s)", "values": "as above"}]}, "by_thermodynamics": {"about": "Each reactant's most favourable overall reaction by itself or with the film, whatever its rate, among the calculated solids and this network's gases, by rev-vdW-DF2's free energy at 300 °C.", "Pt(acac)2": {"reaction": "5 PtSi(s) + Pt(acac)2(g) → 3 Pt2Si(s) + 2 SiO2(s) + 13/2 C(s) + 7/2 CH4(g)", "electronic energy, and free energy at 200, 300 and 400 °C with each gas at 1 bar, in eV": {"rev-vdW-DF2": [-13.15, -14.18, -14.36, -14.52], "r²SCAN+rVV10": [-14.5, -15.54, -15.71, -15.87], "optB88-vdW": [-13.81, -14.85, -15.02, -15.18], "RPBE": [-11.57, -12.6, -12.78, -12.94]}, "agreement": "The functionals agree on the sign at 300 °C, where they differ by up to 2.93 eV, or 20% of its mean size."}, "SiH3Cl": {"reaction": "SiH3Cl(g) → 3/4 Si(s) + 1/4 SiCl4(g) + 3/2 H2(g)", "electronic energy, and free energy at 200, 300 and 400 °C with each gas at 1 bar, in eV": {"rev-vdW-DF2": [-0.21, -0.53, -0.59, -0.65], "r²SCAN+rVV10": [-0.18, -0.5, -0.56, -0.62], "optB88-vdW": [-0.17, -0.5, -0.56, -0.62], "RPBE": [-0.01, -0.33, -0.39, -0.45]}, "agreement": "The functionals agree on the sign at 300 °C, where they differ by up to 0.20 eV, or 38% of its mean size."}}, "decomposition_in_the_gas": {"method": "Single points in Gaussian bases in our DFT code, on PBE0-D3(BJ) structures, for the single steps that a search with the learned potential OrbMol-v2 found likeliest. Saddles have transition-state theory's rates, and bonds that break without one a ceiling, from rejoining at every collision. The rates are for 10 Pa of the vapour in 100 Pa of N2, and are forward ones alone, so less is lost where the products rejoin. Surfaces, chains and routes of several steps aren't counted, and can be far faster. Against 5 measured rates of silanes' and aluminium alkyls' eliminations at high pressure, the rates were off by a mean factor of 18.1 in ωB97M-V, 19.8 in PBE0-D3(BJ) and 86.0 in r²SCAN-D4. As free-energy barriers, in ωB97M-V, 8 differences between them of over 0.2 eV (0.68 on average) were 29% off, and 100% had the right sign. So ωB97M-V missed our pass mark (tenfold, with differences under 50% off and 85% right in sign). No transition metal's rate was checked, nor the slowing at low pressure. These rates aren't in the simulation.", "Pt(acac)2": {"fastest_at_400_°C": "Pt(acac)2 → Pt(acac)(CH3) + CH3C(O)CHCO", "log10 of a ceiling on the calculated channels' forward rate per second at 200, 300 and 400 °C": {"ωB97M-V": [-11.1, -5.2, -1.1], "PBE0-D3(BJ)": [-12.0, -6.0, -1.7], "r²SCAN-D4": [-11.6, -5.7, -1.6], "ωB97M(2)": [-12.4, -6.3, -2.0], "CCSD(T)": [-11.7, -5.7, -1.5]}}, "SiH3Cl": {"fastest_at_400_°C": "SiH3Cl → SiHCl + H2", "log10 of the calculated channels' forward rate per second at 200, 300 and 400 °C": {"ωB97M-V": [-16.1, -11.2, -7.7], "PBE0-D3(BJ)": [-14.9, -10.2, -6.9], "r²SCAN-D4": [-14.4, -9.8, -6.6], "ωB97M(2)": [-17.2, -12.1, -8.5], "CCSD(T)": [-16.5, -11.5, -8.0]}}}}, "simulated_growth": {"about": "Simulated every 25 °C. Growth is the metal's atoms a nm² in the last cycle, and counts from 0.15. It's unlimited, as in chemical vapour deposition, if it's over 30 or if a dose of the precursor by itself still deposits over a quarter as much after 200 to 1,900 s of it, on the shared steps, which lack any traps or routes that this cycle's add. That deposit may then still be changing, by tenfold or more. What one reactant deposits otherwise is named at about that share, and etching is a net loss of the metal. Such rates assume an endless supply of gas. Self-limited growth needn't be saturated, since the cycle may clear the residues that stop a reactant by itself. A window is where growth is self-limited, the metal's share of the deposit is within 9 at.% of the film's, the precursor doesn't go on depositing with its residues, and no foreign solid is named. One is named only if it's favoured at the end of every dose (in unlimited growth, of the precursor's), among the elements and the incomplete set of compounds, nearly all binary, that were calculated. The face also has to hold over one atom a nm² of each of its foreign elements, even if only in whole ligands, so a solid may be favoured within a window too. Of several, the one that gains most for each of its atoms is named, though another may be more stable. All four functionals put every checked deposition from a halide, a carbonyl or RuO4 too far uphill, by about half of its enthalpy's mean size, so a lack of growth, or etching, may be false even where they agree.", "doubt": "The precursor's carbon has no sink in the model's main runs, so any that stays shuts the face, and limits the growth by assumption. A lack of deposition by the precursor alone, or a window's upper end, is therefore no sign that it's stable. In the other limit, if its carbon can also become graphite with no barrier, which may be too easy, the precursor alone still stops up to 650 °C in rev-vdW-DF2. Other residues, or fragments that don't reach bare C, can still shut the face, so that is no sign of stability either. Near or below the simulated amounts of O* and Si*, DFT's layers rebuild the face or react, so their saturation is unsure, and a real face may go on reacting.", "rev-vdW-DF2": {"outcomes": {"50 to 650 °C": "no growth of PtSi, with solid SiO2 favoured"}, "°C": [100, 150, 200, 250, 300, 350, 400], "Pt in a cycle": [0, 0, 0, 0, 0, 0, 0], "Si in a cycle": [0, 0, 0, 0, 0, 0, 0], "Pt from the precursor alone, with no sink for its carbon": [0, 0, 0, 0, 0, 0, 0], "Pt from the precursor alone, if its residues can form solids, and its carbon graphite, with no barrier": [0, 0, 0, 0, 0, 0, 0], "still_changing_in_the_last_cycle": "200 °C", "C left in broken ligands by its first dose": [14, 14, 13, 13, 13, 11, 6.7], "at_400_°C_where_the_cycles_give_no_growth": {"left_on_each_nm2": {"Si*": 16, "O*": 10, "CH2C(O)CHC(CH2)O*": 0.15}, "most_limiting_step": "None was confirmed. Making SiH3Cl* → SiH2Cl* + H* ten times faster both ways raises the growth a few cycles later from 6.8e-05 to 0.00013, the most of 1 tried that pile up no residue, but that gain fades. Over the last 20 of 200 more cycles the mean growth is 2.2e-05 with that haste, and 2e-05 without. No other step was followed so long."}}, "r²SCAN+rVV10": {"outcomes": {"50 to 650 °C": "no growth of PtSi, with solid SiO2 favoured"}, "°C": [100, 150, 200, 250, 300, 350, 400], "Pt in a cycle": [0, 0, 0, 0, 0, 0, 0], "Si in a cycle": [0, 0, 0, 0, 0, 0, 0], "Pt from the precursor alone, with no sink for its carbon": [0, 0, 0, 0, 0, 0, 0], "Pt from the precursor alone, if its residues can form solids, and its carbon graphite, with no barrier": [0, 0, 0, 0, 0, 0, 0], "still_changing_in_the_last_cycle": "250 °C", "C left in broken ligands by its first dose": [19, 17, 16, 15, 14, 14, 11], "at_400_°C_where_the_cycles_give_no_growth": {"left_on_each_nm2": {"Si*": 16, "O*": 7.9, "CH2C(O)CHC(CH2)O*": 1.2}, "most_limiting_step": "The face is still slowly filling with O, of which the doses remove less than they bring."}}, "optB88-vdW": {"outcomes": {"50 to 650 °C": "no growth of PtSi, with solid SiO2 favoured"}, "°C": [100, 150, 200, 250, 300, 350, 400], "Pt in a cycle": [0, 0, 0, 0, 0, 0, 0], "Si in a cycle": [0, 0, 0, 0, 0, 0, 0], "Pt from the precursor alone, with no sink for its carbon": [0, 0, 0, 0, 0, 0, 0], "Pt from the precursor alone, if its residues can form solids, and its carbon graphite, with no barrier": [0, 0, 0, 0, 0, 0, 0], "still_changing_in_the_last_cycle": "200 and 300 °C", "C left in broken ligands by its first dose": [19, 17, 16, 14, 13, 10, 5.0], "at_400_°C_where_the_cycles_give_no_growth": {"left_on_each_nm2": {"Si*": 16, "O*": 11, "CH2C(O)CHC(CH2)O*": 0.059}, "most_limiting_step": "CH3C(O)CHC(CH2)O* → CH3C(O)CHCCH2* + O*, in the dose and purge of SiH3Cl. Its barrier on the bare face is 1.33 eV. Made ten times faster both ways, it raises the growth a few cycles later from 1.8e-05 to 3.2e-05, the most of 2 tried that pile up no residue. Over the last 20 of 200 more cycles the mean growth is 4.7e-05 with that haste, and 6.1e-06 without."}}, "RPBE": {"outcomes": {"50 to 650 °C": "no growth of PtSi"}, "°C": [100, 150, 200, 250, 300, 350, 400], "Pt in a cycle": [0, 0, 0, 0, 0, 0, 0], "Si in a cycle": [0, 0, 0, 0, 0, 0, 0], "Pt from the precursor alone, with no sink for its carbon": [0, 0, 0, 0, 0, 0, 0], "Pt from the precursor alone, if its residues can form solids, and its carbon graphite, with no barrier": [0, 0, 0, 0, 0, 0, 0], "C left in broken ligands by its first dose": [0, 0, 0, 0, 0, 0, 0], "at_400_°C_where_the_cycles_give_no_growth": {"left_on_each_nm2": {"Si*": 10}, "most_limiting_step": "Pt(acac)2* → Pt(acac)* + acac*, in the dose and purge of Pt(acac)2. Its barrier on the bare face is 0.82 eV. Made ten times faster both ways, it raises the growth a few cycles later from 3.1e-05 to 0.00031, the most of 21 tried that pile up no residue. Over the last 20 of 200 more cycles the mean growth is 0.00027 with that haste, and 3.1e-05 without."}}, "rev-vdW-DF2, if every adsorbate crowds every other": {"50 to 400 °C": "no growth of PtSi, with solid SiO2 favoured", "425 to 500 °C": "self-limited growth, with solid SiO2 favoured", "525 to 650 °C": "no growth of PtSi"}, "rev-vdW-DF2, if a metal atom can join or leave the film with one halogen, as at a kink": {"50 to 650 °C": "no growth of PtSi, with solid SiO2 favoured"}}, "one_simulated_cycle": {"about": "Cycle 100 of rev-vdW-DF2's simulation at 400 °C, on each nm². Only the largest amounts are given.", "doses": [{"dose": "Pt(acac)2", "gases_given_off_less_taken_up": {}, "left_after_its_purge": {"Si*": 16, "O*": 10, "CH2C(O)CHC(CH2)O*": 0.15}, "change_in_solids": {}}, {"dose": "SiH3Cl", "gases_given_off_less_taken_up": {}, "left_after_its_purge": {"Si*": 16, "O*": 10, "CH2C(O)CHC(CH2)O*": 0.15}, "change_in_solids": {}}]}, "simulated_window_up_to_400_°C": {"rev-vdW-DF2": "none", "r²SCAN+rVV10": "none", "optB88-vdW": "none", "RPBE": "none", "agreement": "No functional has one.", "rev-vdW-DF2, if every adsorbate crowds every other": "none", "rev-vdW-DF2, if a metal atom can join or leave the film with one halogen, as at a kink": "none"}}